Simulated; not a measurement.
{"formula": "BaMoO4", "space_group": "I4_1/a", "property": "point defect", "of": {"defect": "C on O's site"}, "method": {"name": "HSE06 supercell at one k-point, with the atoms held where r²SCAN left them after a search in PBEsol, and corrected for its size", "program": "VASP 6.6.1, with our DFT code for the band gap and the permittivities, and pydefect 0.10.1 for the correction", "known_error": "Only two deep acceptors' levels were checked, which were 0.06 and 0.13 eV deeper than measured."}, "notes": ["Charges from +4 to −2 were calculated, in a supercell of 60 atoms whose images lie 10.9 Å apart. There, at one mean-value k-point, away from Γ, VASP relaxed 22 defect structures with PBEsol, and then, with r²SCAN, the best at each charge that the defect held. A relaxation stops, often at its first step in the second functional, once it is predicted to gain under 4 meV more in the first or 8 meV in the second, and that gain is counted. One that runs out of steps may have up to 50 meV left. The size correction (after Kumagai and Oba) uses a static permittivity of 8.0 to 10.2 by axis.", "In such a compound of Mo, HSE06's gap may be too wide as well as too narrow, and the levels' depths err with it.", "The remaining notes are on the crystal's structure and ground state.", "In a wide-gap oxide of Ti, V, Nb, Ta, Mo or W, the gap in r²SCAN is typically 0 to 15% below the measured edge of absorption, by our tests."], "caution": "Some of these results are doubtful; see the notes after them.", "structure": {"origin_choice": 2, "cell": {"a": 5.616, "c": 12.758}, "sites": [["Ba", "4a", 0, 0.25, 0.125], ["Mo", "4b", 0, 0.25, 0.625], ["O", "16f", 0.1208, 0.0177, 0.7025]], "relaxed_in": "r²SCAN", "starting_structure": "a measured one from the Crystallography Open Database"}, "values": {"host_band_gap_eV": 5.58, "stable_charges": [4, 2, 1, 0, -1, -2], "further_charges_may_be_stable": true, "transition_levels": [{"charges": "+4/+2", "above_valence_band_eV": 2.74, "below_conduction_band_eV": 2.84}, {"charges": "+2/+1", "above_valence_band_eV": 3.1, "below_conduction_band_eV": 2.48}, {"charges": "+1/0", "above_valence_band_eV": 3.58, "below_conduction_band_eV": 2.0}, {"charges": "0/-1", "above_valence_band_eV": 4.06, "below_conduction_band_eV": 1.52}, {"charges": "-1/-2", "above_valence_band_eV": 4.35, "below_conduction_band_eV": 1.24}]}, "ground_state": {"method": "r²SCAN", "program": "our DFT code", "energy_above_hull_meV_per_atom": 0, "magnetic_order": "none"}, "notes_on_the_results": {"notes": ["VASP then ran HSE06 on seven of the defect's structures and on the perfect cell, with the atoms held. Those are the states that were stable in r²SCAN or might become so, and the hybrid hasn't tested any other charge. The valence-band top is the perfect cell's highest level, moved by r²SCAN's step from its k-point to the true top, and the gap of 5.6 eV is HSE06's by our DFT code.", "As the Fermi level rises through the gap, the defect's charge goes from +4 to +2, then +1, then 0, then −1, then −2. (+4/+2) lies 2.74 eV above the valence-band top and 2.84 eV below the conduction-band bottom. It takes more than one electron at once (negative U), and there the charge +3 lies 0.15 eV higher. (+2/+1) lies 3.10 eV above the valence-band top and 2.48 eV below the conduction-band bottom. (+1/0) lies 3.58 eV above the valence-band top and 2.00 eV below the conduction-band bottom. (0/−1) lies 4.06 eV above the valence-band top and 1.52 eV below the conduction-band bottom. (−1/−2) lies 4.35 eV above the valence-band top and 1.24 eV below the conduction-band bottom.", "Counting from the valence-band top, the study from r²SCAN's energies, in the same gap, has (+4/+2) at 2.56 eV; (+2/+1) at 2.95 eV; (+1/0) at 3.46 eV; (0/−1) at 3.92 eV; (−1/−2) at 4.34 eV.", "At a charge of −2, it has 1 Mo at 1.78 Å, where O had 1 Mo at 1.77 Å, and lies 0.4 Å off the site. At a charge of −1, with one unpaired electron and 53% of the atoms' spin on one C, it has 1 Mo at 1.85 Å, where O had 1 Mo at 1.77 Å. At a charge of 0, it has 1 O at 1.47 Å and 1 Mo at 1.95 Å, where O had 1 Mo at 1.77 Å, and lies 1.4 Å off the site. At a charge of +1, with one unpaired electron and 62% of the atoms' spin on one Mo and one C, it has 1 O at 1.34 Å and 1 Mo at 1.96 Å, where O had 1 Mo at 1.77 Å, and lies 1.4 Å off the site, and one Mo atom has moved 0.8 Å away from the defect's site. At a charge of +2, it has 1 O at 1.27 Å, where O had 1 Mo at 1.77 Å, and lies 1.4 Å off the site, and one Mo atom has moved 0.9 Å away from the defect's site.", "At a charge of +4, HSE06 leaves a force of 1.7 eV/Å, net of any in the perfect cell, on an atom, so that state might gain up to some tenths of an eV by relaxing.", "At a charge of +4 at least one starting structure didn't settle, or rearranged the whole cell, and is left out.", "No charge more positive than +4 was calculated, though it may reach one, so a level may be missing. Only the nearest neighbours are listed, so longer bonds may be left out.", "The remaining notes are on the crystal's structure and ground state.", "Learned potentials relaxed some other structures of this formula and put them higher, and DFT didn't calculate them, so one may still be lower."]}, "run_times": {"this_property": ["Our DFT code, r²SCAN single point (12 atoms, 4×4×4 k-mesh): 4 s on 4 vCPUs (AMD EPYC).", "Our DFT code, HSE06 single point with band energies (12 atoms, 32 k-points, bands at 1 k-point): 16 s on 16 vCPUs (AMD EPYC).", "Our DFT code, r²SCAN single point with band energies (12 atoms, 5×5×5 k-mesh, bands at 4 k-points): 7 s on 4 vCPUs (Intel Xeon).", "Our DFT code, r²SCAN DFPT Γ-point phonons, permittivity and Born charges with their ground state (12 atoms, 4×4×4 k-mesh, 4×4×4 k-mesh for the density and further k-points of its own for the field's response): 12 s on 16 vCPUs (AMD EPYC).", "pydefect, finite-size charge corrections, 32 runs: 2 to 3 s each on 4 vCPUs, summing to 71 s.", "Its runs, timed or not, include those on the perfect crystal, and the semilocal search for the defect's structures."]}}